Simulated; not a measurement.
{"formula": "Na4PuO4(OH)3·2H2O", "space_group": "P-1", "property": "magnetic ordering temperature, exchange couplings and magnons", "method": {"name": "r²SCAN+U (U = 1 eV on Pu) fit to collinear orders' energies, with a classical Monte Carlo", "program": "The DFT code and UppASD 6.0.2", "known_error": "Our tests had too few crystals with such spins to give its error."}, "notes": ["These values belong to the calculated collinear order, which may well not be the real one, and another order would have others.", "The couplings are from the energies of collinear orders, with the relaxed crystal held. 16 runs were made, in cells of up to 84 atoms. The k-meshes have 12 to 24 points.", "The Curie–Weiss temperature is much rougher than an ordering temperature, and can have the wrong sign where couplings compete.", "With the same couplings, quantum spins S would have mean-field and Curie–Weiss temperatures (S + 1)/S times as large as these classical ones.", "With a U the couplings and magnons may still be too strong. Classical spins order too low, which can hide that in the temperature.", "The remaining notes are on the crystal's structure and ground state.", "With spin–orbit coupling a gap in r²SCAN+U is usually too narrow, so it needn't be nearer the real one than the gap without.", "r²SCAN+U can choose the wrong magnetic order, or give one to a crystal that really has none."], "caution": "Some of these results are doubtful; see the notes after them.", "structure": {"cell": {"a": 5.903, "b": 8.034, "c": 10.827, "alpha": 104.4, "beta": 101.23, "gamma": 106.4}, "sites": [["Na", "2i", 0.0238, 0.2189, 0.0932], ["Na", "2i", 0.1139, 0.352, 0.4252], ["Na", "2i", 0.2894, 0.033, 0.584], ["Na", "2i", 0.4464, 0.1588, 0.9244], ["Pu", "2i", 0.1353, 0.9141, 0.2483], ["O", "2i", 0.017, 0.1981, 0.5966], ["O", "2i", 0.0784, 0.9479, 0.747], ["O", "2i", 0.1082, 0.2721, 0.8961], ["O", "2i", 0.2511, 0.5808, 0.6373], ["O", "2i", 0.2561, 0.6325, 0.8836], ["O", "2i", 0.2915, 0.0362, 0.0932], ["O", "2i", 0.3156, 0.4509, 0.2794], ["O", "2i", 0.3515, 0.7809, 0.2408], ["O", "2i", 0.3776, 0.1031, 0.3916], ["H", "2i", 0.0875, 0.3306, 0.6316], ["H", "2i", 0.2054, 0.5099, 0.8912], ["H", "2i", 0.2535, 0.6135, 0.7865], ["H", "2i", 0.3518, 0.6878, 0.6223], ["H", "2i", 0.3264, 0.5689, 0.2669], ["H", "2i", 0.4273, 0.1471, 0.1474], ["H", "2i", 0.4889, 0.4546, 0.3102]], "relaxed_in": "r²SCAN+U (U = 1 eV on Pu)", "starting_structure": "a measured one from the Crystallography Open Database"}, "values": {"curie_temperature_K": null}, "ground_state": {"method": "r²SCAN+U", "program": "dft", "energy_above_hull_meV_per_atom": 0, "magnetic_order": "ferromagnetic", "kind_of_order_is_decided_in_this_method": false}, "notes_on_the_results": {"notes": ["Because of the f moments of Pu, none of the figures below is given as a value.", "They are fitted to E = −Σ J e·e over pairs of unit vectors, so a positive J favours parallel spins. There are 7 couplings, out to 8.0 Å, which take in those of longer bonds. The fit misses the energies by 0.00 meV per spin, where those energies span 0.06 meV per spin. The spins are Pu 1.0 μB, by the orders' net moments. Spin–orbit coupling is left out, and the functional describes the f moments of Pu badly, so what follows may be far from the truth.", "The chief couplings in meV, each with the first atom's number of such neighbours: Pu–Pu +0.02 (1 at 5.82 Å), +0.01 (4 at 5.91 Å), 0.00 (1 at 6.97 Å), 0.00 (1 at 7.66 Å), 0.00 (2 at 8.03 Å).", "All of one atom's couplings add up to: Pu +0.06 meV.", "Cooled in UppASD, the model ends in another collinear order, under 0.01 meV per spin below this order. That gain is 6.4% of the cooled state's energy. In that state the Pu–Pu pairs at 6.97 Å that are parallel in this order have a mean cosine of −1.00, and the Pu–Pu pairs at 8.03 Å that are parallel in this order have a mean cosine of −1.00.", "In a classical Monte Carlo (UppASD) the cooled state orders at 0.09 K, against 0.25 K in mean field. That state isn't the collinear order that was calculated. In one direction the order has next to no stiffness, so the Monte Carlo's figure depends much on the shape of the sample that was simulated, and isn't given as a value. The Curie–Weiss temperature is +0.24 K.", "The remaining notes are on the crystal's structure and ground state.", "The ground state's moments on plutonium are the spins alone, without the orbital moments that spin–orbit coupling brings. The real moments on plutonium, and their order, may be quite different, or they may vanish.", "The magnetic order is undecided, since the lowest states are too close to rank with confidence."]}, "run_times": {"this_property": ["r²SCAN+U single point, 16 runs (spin-polarised): from 31 s (42 atoms, 24 k-points) to 2.8 min (84 atoms, 12 k-points) on 16 vCPUs, summing to 25 min.", "UppASD, classical Heisenberg Monte Carlo temperature scan with the model's ground state (2 spins and 9 couplings per cell, supercells of some thousands of spins): 56 s on 16 vCPUs (AMD EPYC).", "Together these used 6.9 vCPU-hours."]}}